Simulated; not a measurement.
{"formula": "Y2Cr4Ga3C3", "space_group": "C2/c", "property": "relaxed structure and formation energy", "method": {"name": "r²SCAN", "program": "dft", "known_error": "On magnetic metals in our tests, it missed measured formation enthalpies by 0.08 eV per atom and volumes by 2% on average. Its competing phases and elements may have used any of our builds. Put on one zero, their energies agreed within 0.13 meV per atom in nine of ten, but about one magnetic run in fifty ended in another state."}, "notes": ["A learned potential took the relaxation's first steps, and DFT finished it. No distortion of lower symmetry was looked for, except any that an order of spins or orbitals brings, so the crystal may be unstable against one.", "The hull is built from a list of measured and predicted phases of these elements, in the same method. Most of those were relaxed by a learned potential and then loosely by DFT, which in a few left the potential's cell as it was.", "In our tests the cohesive energies of 22 transition metals missed by 0.4 eV per atom on average, and a compound carries its elements' errors in proportion.", "The states at the Fermi level are averaged over about 0.1 eV.", "A label such as Cr1 counts that element's sites, in the structure's order.", "Our list of phases has no other structure of this formula, so none was compared.", "r²SCAN puts the magnetic metals Cr, Fe and Co too low in energy beside many of their compounds, so one that has been made can seem unstable, most of all where that element is among its competing phases. In our tests, the formation energies of CoSb, Co₂P, Zr₂Co, HfCo₂, FeGe, FeSi and Cr₃Si lay about 0.1 to 0.2 eV per atom above measured ones, but those of Pt's alloys with Cr or Fe (CrPt₃, FePt, FePt₃ and Fe₃Pt) lay about as far below.", "r²SCAN can give a metal moments that are too large, or that the real one lacks, and can choose the wrong order."], "values": {"formation_energy_eV_per_atom": -0.376, "energy_above_hull_meV_per_atom": 0, "cohesive_energy_eV_per_atom": 4.84, "band_gap_eV": 0.0, "states_at_fermi_level_per_eV_per_atom": 0.38, "unenhanced_sommerfeld_coefficient_mJ_per_K2_per_mol_of_atoms": 0.89, "density_g_per_cm3": 6.43, "volume_Å3_per_atom": 13.57, "magnetic_order": "antiferromagnetic", "kind_of_order_is_decided_in_this_method": true, "net_moment_μB_per_formula_unit": 0.0, "dimensions_of_bonding": 3, "is_polar": false, "nearest_neighbours_Å": {"Cr–C": 1.99, "Y–C": 2.4, "Ga–Ga": 2.67}, "neighbours": {"Y": "3 C (1 at 2.40 and 2 at 2.43 Å), 8 Cr at 3.05 to 3.20 Å, 6 Ga at 3.12 to 3.26 Å and 2 Y at 3.47 and 3.54 Å", "Cr1 and Cr2": "3 C at 1.99 to 2.01 Å, 5 Cr at 2.68 to 3.14 Å, 3 Ga at 2.76 to 2.82 Å and 4 Y at 3.05 to 3.20 Å", "Ga1 and Ga2": "4 Ga at 2.67 to 2.68 Å, 4 Cr at 2.76 to 2.82 Å and 4 Y at 3.12 to 3.26 Å", "C1 and C2": "4 Cr at 1.99 to 2.01 Å and 2 Y at 2.40 to 2.43 Å [CCr₄Y₂ octahedron, angles 84 to 103°]"}, "lowest_mixture_of_other_formulas": [{"formula": "YCr4C4", "space_group": "I4/m", "share_of_atoms": 0.5, "formation_energy_eV_per_atom": -0.18, "structure_is_by_analogy": true}, {"formula": "YGa2", "space_group": "P6/mmm", "share_of_atoms": 0.333, "formation_energy_eV_per_atom": -0.773, "structure_is_from": "the Materials Project"}, {"formula": "Cr2GaC", "space_group": "P6_3/mmc", "share_of_atoms": 0.111, "formation_energy_eV_per_atom": -0.105, "structure_is_from": "the Materials Project"}, {"formula": "Cr", "share_of_atoms": 0.056}], "energy_above_that_mixture_meV_per_atom": -16}, "structure": {"cell": {"a": 9.259, "b": 5.351, "c": 13.498, "beta": 103.08}, "sites": [["Y", "8f", 0.0401, 0.0792, 0.8818], ["Cr", "8f", 0.1078, 0.4052, 0.0739], ["Cr", "8f", 0.2314, 0.4226, 0.4263], ["Ga", "4e", 0, 0.4293, 0.25], ["Ga", "8f", 0.2457, 0.1629, 0.2509], ["C", "4c", 0.25, 0.25, 0], ["C", "8f", 0.0897, 0.2694, 0.4999]], "relaxed_in": "r²SCAN", "before_relaxation": {"source": "a calculated one from the Open Quantum Materials Database", "space_group": "C2/c", "cell": {"a": 9.241, "b": 5.348, "c": 13.489, "beta": 103.14}, "sites": [["Y", "8f", 0.0391, 0.0797, 0.8802], ["Cr", "8f", 0.1068, 0.4041, 0.071], ["Cr", "8f", 0.2329, 0.4223, 0.429], ["Ga", "4e", 0, 0.4264, 0.25], ["Ga", "8f", 0.2459, 0.1605, 0.2504], ["C", "4c", 0.25, 0.25, 0], ["C", "8f", 0.0899, 0.2701, 0.5]]}}, "notes_on_the_results": {"notes": ["Through its 3 C, Y shares edges with 1 Y and 2 Cr, and corners with 1 Y (Y–C–Y 180°) and 8 Cr. Through its 3 C, each Cr shares edges with 1 Y and 2 Cr, and corners with 4 Y and 5 Cr (Cr–C–Cr 96 to 180°). That count leaves out Ga.", "The formation energy is relative to hcp Y (ferromagnetic in r²SCAN, unlike the real metal; the moments lower that metal by about 40 meV per Y atom), antiferromagnetic bcc Cr, α-Ga and graphite."]}, "run_times": {"relaxation_and_ground_state": ["The learned potential PET-OMat, first guess at the structure, which DFT may not use (24 atoms): 10 s on 4 vCPUs (Intel Xeon).", "r²SCAN single point, 62 runs: from 9 s (24 atoms, 180 k-points, light settings) to 5.3 min (24 atoms, 180 k-points, spin-polarised, light settings) on 16 vCPUs, summing to 86 min.", "r²SCAN relaxation, 5 runs (spin-polarised): from 30 s (24 atoms, 144 k-points, 5 steps) to 4.9 min (24 atoms, 120 k-points, 14 steps) on 16 vCPUs, summing to 9.4 min.", "r²SCAN single point (24 atoms, 180 k-points, spin-polarised, light settings): 7.7 min on 16 vCPUs (AMD EPYC).", "r²SCAN single point with band energies (24 atoms, 300 k-points, bands at 219 k-points, spin-polarised): 3.2 min on 16 vCPUs (Intel Xeon).", "Together these used 28 vCPU-hours."]}}